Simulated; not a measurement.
{"kind": "a ferroelectric domain wall's energy and its barrier to moving", "material": "AlP", "phase": "wurtzite (P6₃mc), whose non-polar parent has flat hexagonal layers. That phase is assumed, and needn't be the stable one, nor switch in practice", "condition": "a bulk crystal strained across its polar axis, by −3% in both directions, with c relaxed, as in a film", "wall": "180° wall on (21-30), an IDB* with a kink every 2½ cells, whose step moves those kinks", "method": "Plane-wave PAW DFT at 0 K, with no applied field and no zero-point energy, in our DFT code, whose builds are named with the runs below. The main method is r²SCAN+rVV10, on whose forces the structures were relaxed. The periodic cell has 108 sites and two walls, and is 33 Å long. Its first two vectors are the single domain's, and its third was free, under that domain's own stress, so that the energies are enthalpies. The two domains were joined at a plane and relaxed, from 3 starts. The learned potential PET-MAD then relaxed 15 shaken or shifted copies of one wall, and DFT tried 1 of the other forms that it found. The step is a climbing elastic band of 7 images, on which one wall moves by 1.23 Å to its next like place, everywhere at once. PET-MAD relaxed 4 starting paths, and DFT 2 of them, with steps that the potential proposed. All that was done again in r²SCAN and PBEsol, each from its own relaxed crystal. The values in LDA and HSE06 are single points on the main method's structures, stretched to each one's own lattice, which tend to agree better than separate relaxations would. Our DFT code's energies are on a 3×2×1 k-mesh through Γ, where the relaxations had it shifted, at a cutoff of 300 eV. Its search for lower electronic states was on for each of those points, which were closed shells, without spin. A real wall moves far more easily, by small nuclei and with the help of heat.", "numerical_checks": "In a few early wurtzites and PbTiO₃, VASP's wall energies and barriers on the same structures lay within 3% of these. In 19 walls a search three times as wide changed no energy by over 0.1%, and lowered no barrier by over 3.4 mJ/m² (7%). In short cells of 17 wurtzites and PbTiO₃ the RPA's wall energies lay 3 to 14% over r²SCAN's, and its barriers within 9%. In AgI, CuI and CuBr its energies were 25 to 290% higher, and its barriers up to 41%. In nine fluorites its energies lay within 3%, but for the Pbca wall's, which were about 10 mJ/m² (35 to 71%) lower, and its barriers were up to 54% higher. In longer cells GaN's values moved by under 1%, and the energy and barrier of PbTiO₃'s 90° wall by 1.5 and 11%.", "series": ["The 180° wall on (21-30), an IDB* with a kink every 2½ cells, whose step moves those kinks, in bulk AlP that is strained across its polar axis, changing the biaxial strain"], "lab_check": "No measured barrier or binding energy was found, nor any directly measured wall energy, so those are unchecked. The main method met five of six marks on walls' structure and gap, which were set beforehand. At GaN's (10-10) wall one domain's Ga layers lie 7.5 pm along c from the other's N layers, against a measured 8 ± 1 (7% less), and the wall expands by 4.7 pm, against 0 ± 4, which is the miss (1.7% of the planes' spacing; Labat et al., doi:10.1021/acsnano.5b03857). That plane is lower than (11-20), as is seen. The gap there is unchanged within 0.4%, where luminescence suggests a fall of 0.55% (arXiv:1607.04036). That met its mark only barely, so small changes of a gap shouldn't be trusted. In GaN with 31% Sc, the steps between facing columns are 2% larger for the metals, and 15% smaller for N, than those imaged in a film that its authors modelled at that share (arXiv:2312.08645).", "wall_energy_mJ_per_m2": {"r²SCAN+rVV10": 297.5, "r²SCAN": 281.8, "PBEsol": 275.3, "LDA": 290.5, "HSE06": 280.9}, "barrier_to_one_step_mJ_per_m2": {"r²SCAN+rVV10": 194.8, "r²SCAN": 195.5, "PBEsol": 180.9, "LDA": 186.6, "HSE06": 195.5}, "agreement": "The methods agree on the sign of the wall's energy, and span 7% of the largest value. The methods agree on the sign of the barrier, and span 7% of the largest value.", "frame": "The wall lies in the xy plane, with the domain A above it and B below, and a step moves it upwards, so that B grows. From the non-polar parent, A's cations are shifted against its anions towards +x, and B's towards −x, and at a 90° wall both towards +z as well. A row is a line of atoms along x.", "in_r²SCAN+rVV10": {"single_domain": {"lattice_Å": {"a": 3.743, "c": 6.441}, "tensile_stress_GPa": {"a": -6.7, "c": 0.0}, "change_of_polarisation_as_the_wall_passes_by_Berry_phases_µC_per_cm2": 198.1}, "expansion_across_the_wall_pm": 7, "offset_of_A's_cation_lattice_from_B's_along_x_and_y_pm": [110, -1], "rows_across_the_wall": {"columns": "element, height above the wall (Å), shift along x (Å) from the middle of its three anions in the basal plane and the two along c", "rows": ["Al -7.8 -0.854", "Al -6.9 -0.855", "Al -6.5 -0.855", "Al -5.7 -0.854", "Al -5.3 -0.858", "Al -4.5 -0.857", "Al -4.1 -0.859", "Al -3.3 -0.861", "Al -2.9 -0.863", "Al -2.0 -0.860", "Al -1.6 -0.746", "Al -0.8 -0.741", "Al -0.4 -0.748", "Al 0.4 0.748", "Al 0.8 0.741", "Al 1.6 0.746", "Al 2.0 0.860", "Al 2.9 0.864", "Al 3.3 0.861", "Al 4.1 0.859", "Al 4.5 0.857", "Al 5.3 0.858", "Al 5.7 0.854", "Al 6.5 0.855", "Al 6.9 0.855", "Al 7.8 0.855", "Al 8.2 0.854"]}, "bonds_and_charges": {"about": "An ion's neighbours are the counter-ions within 1.27 times the mean of its three shortest bonds.", "in_a_domain": {"Al": {"ions_by_number_of_neighbours": {"4": 2}, "shortest_mean_longest_bond_Å": [2.324, 2.334, 2.366], "least_and_most_Bader_charge": [2.24, 2.24]}, "P": {"least_and_most_Bader_charge": [-2.24, -2.24]}}, "within_2.9_Å_of_the_wall": {"Al": {"ions_by_number_of_neighbours": {"4": 10}, "shortest_mean_longest_bond_Å": [2.298, 2.324, 2.367], "least_and_most_Bader_charge": [2.24, 2.25]}, "P": {"least_and_most_Bader_charge": [-2.25, -2.24]}}, "the_same_at_the_top_of_the_step": {"Al": {"ions_by_number_of_neighbours": {"3": 1, "4": 8}, "shortest_mean_longest_bond_Å": [2.268, 2.319, 2.391], "least_and_most_Bader_charge": [2.17, 2.25]}, "P": {"least_and_most_Bader_charge": [-2.27, -2.14]}}}, "step": {"wall's_area_in_the_cell_Å2": 63.8, "images'_energies_meV": [0, 337, 770, 594, 374, 595, 770, 335, 0], "share_of_the_step's_dipole_by_formal_charges": [0.0, 0.1, 0.27, 0.39, 0.5, 0.61, 0.73, 0.9, 1.0], "furthest_move": "Al, by 1.12 Å", "order": "The cell's 2 moving rows go one after another.", "field_that_would_tilt_every_image_below_the_start_to_first_order_MV_per_cm": 35.0}}, "in_r²SCAN": {"lattice_Å": {"a": 3.75, "c": 6.448}, "tensile_stress_GPa": {"a": -6.7, "c": 0.0}, "change_of_polarisation_as_the_wall_passes_by_Berry_phases_µC_per_cm2": 197.1}, "in_PBEsol": {"lattice_Å": {"a": 3.745, "c": 6.444}, "tensile_stress_GPa": {"a": -6.1, "c": 0.0}, "change_of_polarisation_as_the_wall_passes_by_Berry_phases_µC_per_cm2": 197.8}, "band_edges": {"about": "On the k-mesh, with the potentials lined up in the middles of the domains.", "r²SCAN+rVV10": {"gap_of_a_single_domain_eV": 2.135, "gap_of_the_cell_with_walls_eV": 2.178, "shifts_of_its_valence_and_conduction_edges_eV": [-0.03, 0.01]}, "HSE06": {"gap_of_a_single_domain_eV": 2.539, "gap_of_the_cell_with_walls_eV": 2.586, "shifts_of_its_valence_and_conduction_edges_eV": [-0.03, 0.02]}}, "structure_in_r²SCAN+rVV10": {"about": "The atoms within 5.5 Å of the plane where the domains were joined, in Å.", "cell": [[6.441, 0.0, 0.0], [0.0, 9.904, 0.0], [0.0, 3.52, 33.218]], "atoms": ["Al 2.585 2.123 -5.350", "P 0.220 2.128 -5.342", "Al -0.635 6.377 -4.526", "P 3.441 6.367 -4.529", "Al 2.584 8.486 -4.113", "P 0.219 8.496 -4.103", "Al -0.635 2.855 -3.307", "P 3.453 2.837 -3.316", "Al 2.584 4.942 -2.904", "P 0.233 4.962 -2.897", "Al -0.635 9.207 -2.056", "P 3.460 9.190 -2.074", "Al 2.575 1.392 -1.740", "P 0.208 1.419 -1.710", "Al -0.641 5.702 -0.886", "P 3.439 5.675 -0.887", "Al 2.576 7.766 -0.478", "P 0.218 7.789 -0.451", "Al 0.477 2.136 0.482", "P 2.836 2.113 0.455", "Al 3.695 4.201 0.886", "P -0.385 4.228 0.887", "Al 0.478 8.510 1.744", "P 2.845 8.484 1.714", "Al 3.689 0.695 2.061", "P -0.406 0.713 2.078", "Al 0.469 4.961 2.903", "P 2.821 4.942 2.897", "Al 3.689 7.048 3.311", "P -0.400 7.066 3.320", "Al 0.469 1.416 4.117", "P 2.835 1.406 4.107", "Al 3.688 3.526 4.525", "P -0.387 3.536 4.528", "Al 0.469 7.779 5.355", "P 2.833 7.775 5.347"]}, "run_times": ["r²SCAN+rVV10 relaxation of the unit cell in our DFT code, with starts or steps proposed by the learned potential PET-MAD, and its Berry phases, 2 runs (4 atoms): 18 to 37 s each on 8 vCPUs (AMD EPYC, Intel Xeon).", "r²SCAN+rVV10 relaxations and elastic bands of a clean wall in our DFT code, with starts or steps proposed by the learned potential PET-MAD (108 atoms): 1,119 s on 16 vCPUs (AMD EPYC).", "r²SCAN+rVV10 single points in our DFT code, with a search for lower electronic states (108 atoms): 106 s on 16 vCPUs (Intel Xeon).", "LDA relaxation of the unit cell in our DFT code, with starts or steps proposed by the learned potential PET-MAD, and its Berry phases, 2 runs (4 atoms): 44 to 48 s each on 8 vCPUs (Intel Xeon).", "LDA single points in our DFT code, with a search for lower electronic states (108 atoms): 12 s on 16 vCPUs (AMD EPYC).", "HSE06 relaxation of the unit cell in our DFT code, with starts or steps proposed by the learned potential PET-MAD, 2 runs (4 atoms): 43 to 69 s each on 8 vCPUs (Intel Xeon).", "HSE06 single points in our DFT code, with a search for lower electronic states (108 atoms): 1,062 s on 16 vCPUs (Intel Xeon).", "r²SCAN relaxation of the unit cell in our DFT code, with starts or steps proposed by the learned potential PET-MAD, and its Berry phases, 2 runs (4 atoms): 14 to 16 s each on 8 vCPUs (AMD EPYC).", "r²SCAN relaxations and elastic bands of a clean wall in our DFT code, with starts or steps proposed by the learned potential PET-MAD (108 atoms): 803 s on 16 vCPUs (AMD EPYC).", "r²SCAN single points in our DFT code, with a search for lower electronic states (108 atoms): 83 s on 16 vCPUs (Intel Xeon).", "PBEsol relaxation of the unit cell in our DFT code, with starts or steps proposed by the learned potential PET-MAD, and its Berry phases, 2 runs (4 atoms): 18 to 37 s each on 8 vCPUs (AMD EPYC, Intel Xeon).", "PBEsol relaxations and elastic bands of a clean wall in our DFT code, with starts or steps proposed by the learned potential PET-MAD (108 atoms): 975 s on 16 vCPUs (AMD EPYC).", "PBEsol single points in our DFT code, with a search for lower electronic states (108 atoms): 121 s on 16 vCPUs (Intel Xeon)."]}